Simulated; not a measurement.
{"formula": "Li3Tm2ScSe6", "space_group": "C2/m", "property": "effective masses", "method": {"name": "r²SCAN without spin–orbit coupling or phonons, as the bare bands' conductivity masses, averaged over each edge's carriers at 300 K", "program": "Our DFT code and BoltzTraP2 26.3.1", "known_error": "We have no test with 4f electrons in the core, and in our tests against HSE06 with spin–orbit coupling, r²SCAN's mean masses were 8% off for the electrons of 12 semiconductors and 13% off for the holes of nine, which were mostly too light."}, "notes": ["A carrier's mass is the harmonic mean over directions.", "The distance to the next band is the least at one k-point, among the states within 0.1 eV of the edge.", "Real 4f levels, which are left out, can lie within the gap, and then take the place of a band edge.", "Coordinates of k are in the reciprocal axes of the conventional cell.", "The remaining notes are on the crystal's structure and ground state.", "Tm is calculated as trivalent, with its 4f electrons held in the core, so their moment and levels are left out. Its PAW file is pslibrary's, regenerated with an added f projector that was set by agreement with VASP.", "Tm's empty 4f level may really lie below the conduction band, and narrow the gap.", "The gap in r²SCAN is typically 20 to 30% too narrow, by our tests."], "structure": {"cell": {"a": 6.852, "b": 11.87, "c": 6.835, "beta": 109.5}, "sites": [["Li", "2a", 0, 0, 0], ["Li", "4g", 0, 0.3351, 0], ["Tm", "4h", 0, 0.1668, 0.5], ["Sc", "2d", 0, 0.5, 0.5], ["Se", "4i", 0.2568, 0, 0.745], ["Se", "8j", 0.2445, 0.3375, 0.7465]], "relaxed_in": "r²SCAN", "starting_structure": "a calculated one from the Alexandria database"}, "values": {"electron_mass_mₑ": 0.54, "electron_masses_by_direction_mₑ": {"along b": 0.46, "at 9° from a": 0.51, "at 9° from the normal to the ab plane": 0.71}, "electron_density_of_states_mass_mₑ": 1.2, "effective_density_of_conduction_states_at_300_K_per_cm3": 3.4e+19, "conduction_bottom_at": "zone-boundary point k = (0, 1, 0)", "distance_to_the_next_conduction_band_eV": 0.42, "hole_mass_mₑ": 0.81, "hole_masses_by_direction_mₑ": {"normal to the ab plane": 0.52, "along b": 1.1, "along a": 1.1}, "hole_density_of_states_mass_mₑ": 2.7, "effective_density_of_valence_states_at_300_K_per_cm3": 1.1e+20, "valence_top_at": "near k = (0, 0.22, 0)", "distance_to_the_next_valence_band_eV": 0.0}, "ground_state": {"method": "r²SCAN", "program": "our DFT code", "energy_above_hull_meV_per_atom": 3, "magnetic_order_without_4f_moments": "none"}, "run_times": {"this_property": ["Our DFT code, r²SCAN single point with band energies, 5 runs (12 atoms, 36 k-points): from 8 s (bands at 320 k-points) to 24 s (bands at 260 k-points) on 16 vCPUs, summing to 88 s.", "Our DFT code, r²SCAN single point with band energies (12 atoms, 36 k-points, bands at 1 k-point): 19 s on 4 vCPUs (Intel Xeon).", "BoltzTraP2, band interpolation and Boltzmann transport (12 atoms, 6 bands, 584 irreducible k-points): 9 s on 4 vCPUs (Intel Xeon).", "Together these used 25 vCPU-minutes."]}}